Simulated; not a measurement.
{"formula": "CoFe2Br8", "space_group": "C2/m", "property": "effective masses", "method": {"name": "r²SCAN+U+rVV10 without spin–orbit coupling or phonons, as the bare bands' conductivity masses, averaged over each edge's carriers at 300 K", "program": "The DFT code and BoltzTraP2 26.3.1"}, "notes": ["A carrier's mass is the harmonic mean over directions.", "The distance to the next band is the least at one k-point, among the states within 0.1 eV of the edge.", "The moments are held in their order, which a real crystal may have lost at 300 K. Another order, even of nearly the same energy, can halve or double a heavy mass.", "Values are capped at 50 mₑ. A heavier mass is only rough, and the interpolation's noise can make it far too light.", "These masses can depend strongly on the U, and with the same U two codes differed by a quarter in one of our tests. Real carriers in such a crystal may hop as small polarons, which are left out.", "The remaining notes are on the crystal's structure and ground state.", "In our tests on five chlorides and bromides, the gap in r²SCAN with a U was up to 1.5 eV too narrow.", "r²SCAN+U+rVV10 can choose the wrong magnetic order, or give one to a crystal that really has none."], "caution": "Some of these results are doubtful; see the notes after them.", "structure": {"cell": {"a": 13.23, "b": 7.845, "c": 6.278, "beta": 87.6}, "sites": [["Co", "2a", 0, 0, 0], ["Fe", "4i", 0.1728, 0, 0.3805], ["Br", "4i", 0.168, 0, 0.7578], ["Br", "4i", 0.3402, 0, 0.2697], ["Br", "8j", 0.0814, 0.2313, 0.2336]], "relaxed_in": "r²SCAN+U+rVV10 (U = 2.3 eV on Co and 2.5 eV on Fe)", "starting_structure": "a calculated one from the Open Quantum Materials Database"}, "values": {"electron_mass_mₑ": 17, "electron_masses_by_direction_mₑ": {"along b": 11, "at 16° from [101]": 12, "at 24° from [10−1]": "over 50"}, "electron_density_of_states_mass_mₑ": 14, "effective_density_of_conduction_states_at_300_K_per_cm3": 1.3e+21, "distance_to_the_next_conduction_band_of_its_spin_eV": 0.0, "hole_mass_mₑ": 2.2, "hole_masses_by_direction_mₑ": {"along b": 1.0, "at 13° from [101]": 3.0, "at 26° from [10−1]": 18}, "hole_density_of_states_mass_mₑ": 2.7, "effective_density_of_valence_states_at_300_K_per_cm3": 1.1e+20, "distance_to_the_next_valence_band_of_its_spin_eV": 0.02}, "ground_state": {"method": "r²SCAN+U+rVV10", "program": "dft", "energy_above_hull_meV_per_atom": 52, "magnetic_order": "antiferromagnetic"}, "notes_on_the_results": {"notes": ["Electrons: 11.2 mₑ along b, 12.5 at 16° from [101] and 86 at 24° from [10−1], with a harmonic mean of 16.6. Their density-of-states mass, with all bands and valleys, is 14.0 mₑ. At the edge's own wavevector, the next band of its spin lies 0.08 eV higher. Among the states within 0.1 eV of the edge, that vertical distance falls to zero.", "The magnetic cell is twice as large as the crystal's primitive cell. That folds the bands, so the next band can be the same one, brought from another wavevector.", "The remaining notes are on the crystal's structure and ground state.", "The crystal's relaxation moved far from the starting structure."], "on_the_method": {"known_error": "We have no test on magnets or on bands as narrow as its electrons', whose masses depend strongly on the functional and the U, and whose real carriers often hop as small polarons."}}, "run_times": {"this_property": ["r²SCAN+U+rVV10 single point with band energies, 5 runs (22 atoms, 60 k-points, spin-polarised): from 15 s (bands at 32 k-points) to 2.9 min (bands at 320 k-points) on 16 vCPUs, summing to 6.3 min.", "BoltzTraP2, band interpolation and Boltzmann transport (22 atoms, 40 bands, 384 irreducible k-points): 7 s on 4 vCPUs (AMD EPYC).", "Together these used 1.7 vCPU-hours."]}}